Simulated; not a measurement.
{"material": "amorphous Sc₂O₃", "defect": "interstitial H", "method": "These results are calculated by density functional theory, in the hybrid HSE06 unless a key names another functional. The film is modelled by 6 periodic cells, with no surface, which were chosen from 11 for a low energy and a wide gap. First the learned potential PET-MAD-S 1.6 quenched them from the melt at about 300 K/ps, with springs to keep hot anions from pairing. r²SCAN then aged each by keeping whichever of over 100 local disturbances lowered it, and r²SCAN+rVV10 relaxed it to zero stress. Plain r²SCAN then relaxed its atoms once more. Each site is a random hollow of a cell. The film only relaxes about the defect, and isn't melted or annealed with it, so an impurity that was there during growth may be bonded otherwise. The search can move the defect by a bond or more, and to another place at each charge. Our plane-wave PAW DFT code relaxed each charge at fixed volume and spin, first in r²SCAN (500 eV) from distorted starts and from the neighbouring charges' structures, and then in HSE06 (450 eV) from the best of those, at Γ. Spin–orbit coupling and zero-point motion are left out. Charged cells have Kumagai and Oba's correction, and vertical levels that of Gake et al., both in our own code, with the film's dielectric constants from perturbation theory in r²SCAN, at Γ in one to three of its cells.", "known_error": "In our tests, mostly on vacancies, H and main-group guests in oxides and nitrides, a site's thermodynamic level in HSE06 moved by 0.05 eV in VASP at the same structures (root mean square), by 0.2 in a cell four times as large, and by 0.2 with 60% more starts, which moved a mean of six sites by 0.1. Most hardly moved, and a few by 1 eV or more. Those starts moved HSE06's vertical levels by 0.4 eV, and formation energies in both HSE06 and r²SCAN by 0.2, apart from two sites in Si₃N₄. Where we compared them, HSE06's gaps of such cells lay from about 1.5 eV under measured ones (SiO₂ and AlN) to about 1 over (Nb₂O₅), so whether a level near an edge is in a real film's gap isn't settled.", "check_against_measurements": "In HSE06, eleven vertical levels in amorphous oxides were 0.9 eV from measured absorption, photoemission and detrapping energies (root mean square), which misses our bar of 0.6, though an absorption also has the attraction that these leave out. The error in a change was 1.2 eV, against 2.1 for predicting none. HSE06's thermodynamic levels in two silicate glasses failed against redox potentials in melts: under 80% of pairs were in order, and changes were worse than predicting none. A melt compensates each charge and these cells don't, and the errors follow the defect's charge, by about 1 eV for each unit.", "definitions": "A level is the Fermi level at which two relaxed charges are equal in energy, whatever barrier lies between them. A vertical level keeps the atoms of its first charge, and has no attraction between electron and hole. Each method's edges are its own highest filled and lowest empty levels of the same cell with nothing added. They can be tail states, and they and the film's own traps can lie on the miscoordinated atoms that a fast quench leaves. U is the level at which a charge gains an electron less that at which it loses one. It is given only at sites where every carrier is on or beside the defect, so its mean needn't be the difference of the mean levels. A carrier counts as spread if under about half of it lies in a sphere of 15 atoms' volume. So small a cell can't hold a shallow, hydrogen-like state. A state with no unpaired electron is spin-restricted. Each method has its own state of each charge, which is the lowest that it found, except that one with a spread carrier has to be 0.7 eV lower to count, and one with a carrier trapped elsewhere 0.5 eV. Charges that weren't tried can be lower, as the film itself can trap further carriers. A bond is any contact within 0.45 Å of the covalent radii's sum that no third atom bridges at over 80°. Formation energies have the Fermi level at the method's own valence edge, and exchange atoms with H₂ molecules. They leave out what the glass itself gained, where undoing the defect shows a gain.", "charges_tried": ["+1", "0", "−1"], "sites": 6, "levels": [{"charges": "+1/0", "above_valence_edge_in_hse06_ev": {"mean": 5.01, "standard_deviation": 0.15, "sites": 6}, "below_conduction_edge_in_hse06_ev": {"mean": 0.48, "standard_deviation": 0.26, "sites": 6}, "above_valence_edge_by_site_in_hse06_ev": [4.92, 4.85, 4.91, 4.98, 5.25, 5.13], "above_valence_edge_where_all_carriers_are_on_or_beside_the_defect_in_hse06_ev": {"mean": 5.07, "standard_deviation": 0.15, "sites": 4}, "above_valence_edge_in_r2scan_ev": {"mean": 4.07, "standard_deviation": 0.25, "sites": 6}, "notes_on_hse06": ["At 2 of the 6 sites a carrier lies mainly on the film's atoms beyond the defect's first neighbours at charge 0, in a trap that the film has anyway or that the defect made.", "At 2 of the 6 sites the spin changes on the atoms beside the H, and hardly on the H itself."]}, {"charges": "0/−1", "above_valence_edge_in_hse06_ev": {"mean": 2.5, "standard_deviation": 0.43, "sites": 6}, "below_conduction_edge_in_hse06_ev": {"mean": 2.98, "standard_deviation": 0.34, "sites": 6}, "above_valence_edge_by_site_in_hse06_ev": [2.9, 2.57, 1.78, 2.57, 2.28, 2.92], "above_valence_edge_where_all_carriers_are_on_or_beside_the_defect_in_hse06_ev": {"mean": 2.39, "standard_deviation": 0.48, "sites": 4}, "above_valence_edge_in_r2scan_ev": {"mean": 1.72, "standard_deviation": 0.42, "sites": 6}, "notes_on_hse06": ["At 2 of the 6 sites a carrier lies mainly on the film's atoms beyond the defect's first neighbours at charge 0, in a trap that the film has anyway or that the defect made.", "At 2 of the 6 sites the spin changes on the atoms beside the H, and hardly on the H itself."]}, {"charges": "+1/−1", "above_valence_edge_in_hse06_ev": {"mean": 3.76, "standard_deviation": 0.23, "sites": 6}, "below_conduction_edge_in_hse06_ev": {"mean": 1.73, "standard_deviation": 0.2, "sites": 6}, "above_valence_edge_by_site_in_hse06_ev": [3.91, 3.71, 3.35, 3.78, 3.76, 4.03], "above_valence_edge_in_r2scan_ev": {"mean": 2.9, "standard_deviation": 0.25, "sites": 6}}], "vertical_levels": [{"from_charge": "0", "to_charge": "+1", "above_valence_edge_in_hse06_ev": {"mean": 3.28, "standard_deviation": 0.52, "sites": 4}, "below_conduction_edge_in_hse06_ev": {"mean": 2.13, "standard_deviation": 0.43, "sites": 4}, "above_valence_edge_by_site_in_hse06_ev": [null, null, 3.11, 3.39, 2.69, 3.93], "notes_on_hse06": ["At 2 of the 6 sites there is no value, as a carrier lay away from the defect, the orbital nearest the gap wasn't the defect's, the changed state wasn't found on it, or a calculation failed. The mean leaves such sites out."]}, {"from_charge": "0", "to_charge": "−1", "above_valence_edge_in_hse06_ev": {"mean": 5.42, "sites": 1}, "below_conduction_edge_in_hse06_ev": {"mean": -0.1, "sites": 1}, "above_valence_edge_by_site_in_hse06_ev": [null, null, null, null, 5.42, null], "notes_on_hse06": ["At 5 of the 6 sites there is no value, as a carrier lay away from the defect, the orbital nearest the gap wasn't the defect's, the changed state wasn't found on it, or a calculation failed. The mean leaves such sites out.", "At 1 of the 6 sites it lies within the conduction band."]}, {"from_charge": "−1", "to_charge": "0", "above_valence_edge_in_hse06_ev": {"mean": 0.25, "standard_deviation": 0.2, "sites": 6}, "below_conduction_edge_in_hse06_ev": {"mean": 5.23, "standard_deviation": 0.22, "sites": 6}, "above_valence_edge_by_site_in_hse06_ev": [0.26, 0.09, 0.12, 0.3, 0.12, 0.61]}], "u_by_charge_in_hse06_ev": {"0": {"mean": -2.68, "standard_deviation": 0.44, "sites": 4}}, "states_in_hse06": [{"charge": "+1", "sites_by_where_its_carriers_lie": {"on or beside the defect": 6}, "sites_where_it_is_the_lowest_of_the_charges_tried_somewhere_in_the_gap": 6, "sites_by_unpaired_electrons": {"0": 6}, "bonds_of_the_added_H": {"O": {"mean_number": 1.0, "mean_length_angstrom": 0.99}, "Sc": {"mean_number": 0.2, "mean_length_angstrom": 2.4}}, "formation_energy_in_hse06_ev": {"mean": -3.27, "standard_deviation": 0.24, "sites": 6}, "formation_energy_in_r2scan_ev": {"mean": -2.4, "standard_deviation": 0.27, "sites": 6}}, {"charge": "0", "sites_by_where_its_carriers_lie": {"on or beside the defect": 4, "some trapped elsewhere in the film": 2}, "sites_where_it_is_the_lowest_of_the_charges_tried_somewhere_in_the_gap": 0, "sites_by_unpaired_electrons": {"1": 6}, "sites_by_element_with_most_spin": {"Sc": 6}, "the_guests_spin_and_bonds_are_of": "the 4 of these sites with no carrier elsewhere", "spin_on_the_added_H_where_the_state_has_unpaired_electrons": {"mean": 0.14, "standard_deviation": 0.1, "sites": 4}, "bonds_of_the_added_H": {"O": {"mean_number": 1.0, "mean_length_angstrom": 0.98}, "Sc": {"mean_number": 0.5, "mean_length_angstrom": 2.39}}, "formation_energy_in_hse06_ev": {"mean": 1.74, "standard_deviation": 0.21, "sites": 6}, "formation_energy_in_r2scan_ev": {"mean": 1.68, "standard_deviation": 0.27, "sites": 6}}, {"charge": "−1", "sites_where_it_is_the_lowest_of_the_charges_tried_somewhere_in_the_gap": 6, "sites_by_unpaired_electrons": {"0": 6}, "bonds_of_the_added_H": {"Sc": {"mean_number": 3.2, "mean_length_angstrom": 2.04}}, "formation_energy_in_hse06_ev": {"mean": 4.25, "standard_deviation": 0.24, "sites": 6}, "formation_energy_in_r2scan_ev": {"mean": 3.4, "standard_deviation": 0.29, "sites": 6}}], "film": {"cells": 6, "atoms_in_a_cell": {"O": 63, "Sc": 42}, "atoms_of_all_its_cells_by_number_of_bonds_in_r2scan": {"O": {"3": 54, "4": 289, "5": 35}, "Sc": {"5": 50, "6": 171, "7": 31}}, "density_in_r2scan_rvv10_g_per_cm3": 3.82, "static_dielectric_constant_in_r2scan": 20.23, "electronic_dielectric_constant_in_r2scan": 4.37, "gap_in_hse06_ev": 5.48, "gap_in_r2scan_ev": 4.2, "cells_found_to_trap_one_hole_stably_with_nothing_added_in_hse06": "6 of 6", "level_of_that_hole_above_valence_edge_in_hse06_ev": {"mean": 0.9, "standard_deviation": 0.07, "sites": 6}, "cells_found_to_trap_one_electron_stably_with_nothing_added_in_hse06": "6 of 6", "level_of_that_electron_above_valence_edge_in_hse06_ev": {"mean": 4.99, "standard_deviation": 0.14, "sites": 6}}, "run_times": ["a batch of r²SCAN relaxations in our DFT code, 138 runs (105 to 106 atoms): 13 to 735 s each on 16 vCPUs (AMD EPYC, Intel Xeon).", "a batch of HSE06 relaxations in our DFT code, 35 runs (2 to 106 atoms): 13 to 551 s each on 16 vCPUs (AMD EPYC).", "a batch of HSE06 single points in our DFT code, 6 runs (106 atoms): 76 to 149 s each on 16 vCPUs (AMD EPYC)."]}